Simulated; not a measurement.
{"formula": "Mg2Co5InB2", "space_group": "P4/mbm", "property": "magnetic moments under pressure", "method": {"name": "r²SCAN, from cells of slightly less and more volume with the shape and atoms relaxed, at 0 K", "program": "dft", "known_error": "In our tests of r²SCAN on three strongly magnetic metals, the net moment's fall with pressure was within 12% of the measured one in two of them, but three times too small in YFe₂, and in 29 crystals whose d ln m/d ln V was 1 or more, another meta-GGA found no magnetic order in half, and typically differed by a factor of two in the rest."}, "notes": ["The remaining notes are on the crystal's structure and ground state.", "r²SCAN puts the magnetic metals Cr, Fe and Co too low in energy beside many of their compounds, so one that has been made can seem unstable, most of all where that element is among its competing phases.", "r²SCAN can give a metal moments that are too large, or that the real one lacks, and can choose the wrong order."], "caution": "The crystal's structure or ground state is in some doubt; see the notes after the results.", "structure": {"cell": {"a": 8.933, "c": 2.884}, "sites": [["Mg", "4g", 0.1775, 0.6775, 0], ["Co", "2c", 0, 0.5, 0.5], ["Co", "8j", 0.0693, 0.2327, 0.5], ["In", "2a", 0, 0, 0], ["B", "4g", 0.3805, 0.8805, 0]], "relaxed_in": "r²SCAN", "starting_structure": "a calculated one from the Alexandria database"}, "values": {"log_moment_slope_with_log_volume": 3.72, "hydrostatic_bulk_modulus_GPa": 148}, "ground_state": {"method": "r²SCAN", "program": "dft", "energy_above_hull_meV_per_atom": 76, "magnetic_order": "antiferromagnetic", "kind_of_order_is_decided_in_this_method": false}, "notes_on_the_results": {"notes": ["With 2% less and more volume (steps of 0.02 in ln V), and the shape and atoms relaxed, in the same magnetic order, the pressure changes by +3.12 and −2.79 GPa, which is a bulk modulus of 148 GPa. Each 1% of volume changes a by 0.36% and c by 0.29%.", "The integral of the spin density's size, which is 0.39 μB per atom, changes by −7.12% when squeezed and by +7.78% when stretched, so d ln m/d ln V is 3.72.", "The remaining notes are on the crystal's structure and ground state.", "The magnetic order is undecided, since the lowest states are too close to rank with confidence."]}, "run_times": {"this_property": ["r²SCAN relaxation in a fixed cell, 5 runs (20 atoms, 384 k-points, spin-polarised): from 60 s (4 steps) to 2.0 min (3 steps) on 16 vCPUs, summing to 7.4 min."]}}